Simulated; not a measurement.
{"formula": "Cs3Pb2CeSe6", "space_group": "C2/m", "property": "relaxed structure and formation energy", "method": {"name": "r²SCAN+rVV10", "program": "dft", "known_error": "On compounds with a large volume per atom in our tests, it missed measured formation enthalpies by 0.06 eV per atom and volumes by 1.7% on average. Its competing phases and elements may have used any of our builds. Put on one zero, their energies agreed within 0.13 meV per atom in nine of ten, but about one magnetic run in fifty ended in another state."}, "notes": ["A learned potential took the relaxation's first steps, and DFT finished it. No distortion of lower symmetry was looked for, except any that an order of spins or orbitals brings, so the crystal may be unstable against one.", "The values with spin–orbit coupling rest on a further run, with no atom moved. All the others leave it out. In our tests on four compounds of Pb, formation energies lay 0.12 eV per atom below measured enthalpies on average without the coupling, and 0.03 below with it.", "The hull is built from a list of measured and predicted phases of these elements, in the same method. Most of those were relaxed by a learned potential and then loosely by DFT, which in a few left the potential's cell as it was.", "Without spin–orbit coupling, which lowers free atoms of Tl, Pb, Bi and Po, the cohesive energy is too high.", "The states at the Fermi level are averaged over about 0.1 eV.", "A label such as Cs1 counts that element's sites, in the structure's order.", "The formation energy is relative to bcc Cs, fcc Pb, fcc Ce and trigonal Se.", "Our list of phases has no other structure of this formula, so none was compared.", "r²SCAN leaves the 4f electron of trivalent Ce at the Fermi level, which can make an insulator a metal. A partly filled 4f shell has several states in r²SCAN, and a calculation can end in one that is up to 0.1 eV per atom above the lowest."], "structure": {"cell": {"a": 7.55, "b": 13.059, "c": 8.658, "beta": 106.74}, "sites": [["Cs", "2a", 0, 0, 0], ["Cs", "4g", 0, 0.3256, 0], ["Pb", "4h", 0, 0.1657, 0.5], ["Ce", "2d", 0, 0.5, 0.5], ["Se", "4i", 0.2483, 0, 0.6947], ["Se", "8j", 0.222, 0.3413, 0.6908]], "relaxed_in": "r²SCAN+rVV10", "before_relaxation": {"source": "a calculated one from the Alexandria database", "space_group": "C2/m", "cell": {"a": 7.689, "b": 13.306, "c": 8.727, "beta": 106.95}, "sites": [["Cs", "2a", 0, 0, 0], ["Cs", "4g", 0, 0.3265, 0], ["Pb", "4h", 0, 0.1657, 0.5], ["Ce", "2d", 0, 0.5, 0.5], ["Se", "4i", 0.2496, 0, 0.693], ["Se", "8j", 0.2209, 0.3422, 0.6901]]}}, "values": {"formation_energy_eV_per_atom": -1.255, "energy_above_hull_meV_per_atom": 45, "cohesive_energy_eV_per_atom": 3.68, "band_gap_eV": 0.0, "states_at_fermi_level_per_eV_per_atom": 0.56, "unenhanced_sommerfeld_coefficient_mJ_per_K2_per_mol_of_atoms": 1.31, "density_g_per_cm3": 5.8, "volume_Å3_per_atom": 34.06, "magnetic_order": "none", "formation_energy_with_spin_orbit_eV_per_atom": -1.222, "band_gap_with_spin_orbit_eV": 0.0, "states_at_fermi_level_with_spin_orbit_per_eV_per_atom": 0.56, "dimensions_of_bonding": 3, "is_polar": false, "nearest_neighbours_Å": {"Ce–Se": 2.87, "Pb–Se": 3.02, "Cs–Se": 3.55}, "neighbours": {"Cs1": "6 Se (4 at 3.55 and 2 at 3.65 Å)", "Cs2": "6 Se (2 at 3.55, 2 at 3.59 and 2 at 3.62 Å)", "Pb": "6 Se (2 at 3.02, 2 at 3.03 and 2 at 3.04 Å) [PbSe₆ octahedron, angles 82 to 95°]", "Ce": "6 Se (4 at 2.87 and 2 at 2.88 Å) [CeSe₆ octahedron]", "Se1": "1 Ce at 2.88 Å, 2 Pb at 3.04 Å and 3 Cs (2 at 3.59 and 1 at 3.65 Å)", "Se2": "1 Ce at 2.87 Å, 2 Pb at 3.02 and 3.03 Å and 3 Cs (2 at 3.55 and 1 at 3.62 Å)"}, "lowest_mixture_of_other_formulas": [{"formula": "Cs3PbCe2Se6", "space_group": "C2/m", "share_of_atoms": 0.5, "formation_energy_eV_per_atom": -1.677, "structure_is_from": "Alexandria"}, {"formula": "Cs2Se2", "space_group": "Pbam", "share_of_atoms": 0.25, "formation_energy_eV_per_atom": -1.179, "structure_is_by_analogy": true}, {"formula": "PbSe", "space_group": "Fm-3m", "share_of_atoms": 0.25, "formation_energy_eV_per_atom": -0.669, "structure_is_from": "the Materials Project"}], "energy_above_that_mixture_meV_per_atom": 45}, "notes_on_the_results": {"notes": ["Through its 6 Se, Pb shares edges with 3 Pb and 3 Ce. Through its 6 Se, Ce shares edges with 6 Pb. That count leaves out Cs.", "No lower state came from starting with parallel or opposed spins.", "Its Fermi level lies about 0.2 eV below a gap of about 0.7 eV, with 1 hole between them for every 12 atoms."]}, "run_times": {"relaxation_and_ground_state": ["The learned potential PET-MAD, first guess at the structure, which DFT may not use (12 atoms): 10 s on 4 vCPUs (Intel Xeon).", "r²SCAN+rVV10 single point (12 atoms, 3×3×3 k-mesh, spin-polarised): 43 s on 4 vCPUs (Intel Xeon).", "r²SCAN+rVV10 single point, 11 runs: from 7 s (12 atoms, 96 k-points, light settings) to 25 s (24 atoms, 48 k-points, spin-polarised, light settings) on 16 vCPUs, summing to 3.0 min.", "r²SCAN+rVV10 relaxation (12 atoms, 100 k-points, 5 steps): 25 s on 16 vCPUs (Intel Xeon).", "r²SCAN+rVV10 single point with band energies (12 atoms, 108 k-points, bands at 196 k-points): 32 s on 16 vCPUs (Intel Xeon).", "r²SCAN+rVV10 single point with density of states (12 atoms, 48 k-points, 384-point k-mesh for the density of states): 16 s on 16 vCPUs (Intel Xeon).", "r²SCAN+rVV10+SOC single point with density of states (12 atoms, 48 k-points, 384-point k-mesh for the density of states): 38 s on 16 vCPUs (AMD EPYC).", "Together these used 80 vCPU-minutes."]}}